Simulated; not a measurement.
{"material": "amorphous SiO₂/largely crystalline HfO₂ with an oxide layer of 50% Ra and 50% Th", "family": "dipole layers between amorphous silica and largely crystalline hafnia", "design": {"dopant": "Ra", "codopant": "Th", "share": 50}, "added_cations_1e14_per_cm2": {"Ra": 3.63, "Th": 3.63}, "method": "Learned potentials made this structure. NEP89 quenched the two films, and PET-MAD relaxed them, and then, with every mass set to 25 u, melted the middle of the stack at 5000 K, held it at 3200 K for 4.5 ps, cooled it to 1400 K in 9 ps and then to 100 K, and relaxed it. r²SCAN at 500 eV (PAW, Γ point, dipole correction) then relaxed it for up to 12 steps, towards 0.12 eV/Å. Atoms tagged 0 stayed where the potentials put them, and those tagged 2 moved as one body. The undoped stacks' and crystalline oxides' values were calculated beforehand in the DFT code, with the same PAW files. A threshold shift is the vacuum step of a blank, which is the same stack with a layer of HfO₂, less this stack's.", "check_against_measurements": "This method missed its check: for six elements, differences between mean shifts were 0.32 V off, where 0.25 was allowed and predicting no change gives 0.44. That supports a large change's direction, and not its size. The other quantities are unchecked. No measured shift was compared for Ra. No measured shift was compared for Th.", "limits": "There is no silicon channel, gate metal or fixed charge, and the layer was put at the interface by hand. The potentials have no explicit long-range electrostatics. PET-MAD's energies favour large dipoles more than r²SCAN's do, so it probably exaggerates differences between layers. The slab's free faces can set its gap. The melt's height is fixed by an assumed volume for each oxide, which the added thickness mostly repeats.", "note": "This is one small glass. Its step scatters from glass to glass by 0.6 to 1.2 V, depending on the layer, so only the mean of many is a prediction. A state's shares are as the DFT code divides it among the atoms, and another division would give other shares.", "zero_of_the_shifts": "The blank only adds HfO₂ to HfO₂, which should shift nothing, yet its vacuum step lies 0.26 ± 0.05 V from that of the stack with no layer, for an unknown cause. So the zero of these shifts is unsure by about that much, and those from the blank were mostly more negative than the measured ones.", "threshold_shift_of_all_cells_V": {"mean": -0.759, "standard_error": 0.076, "cells": 128, "mean_from_the_stack_with_no_layer": -0.494}, "r2SCAN": {"vacuum_step_hafnia_less_silica_eV": 0.241, "slab_gap_eV": 3.873, "highest_filled_state_shares": {"Si": 0.0, "O": 0.95, "Hf": 0.05, "Ra": 0.0, "Th": 0.0}, "lowest_empty_state_shares": {"Si": 0.14, "O": 0.61, "Hf": 0.01, "Ra": 0.06, "Th": 0.16}, "threshold_shift_V": -1.767, "largest_force_left_eV_per_angstrom": 0.108, "dopants": {"Ra": {"effective_coordination_number": 6.75, "oxygen_bond_angstrom": 2.863, "share_of_its_oxygens_on_Si": 0.39, "share_of_its_oxygens_on_Hf": 0.7}, "Th": {"effective_coordination_number": 4.9, "oxygen_bond_angstrom": 2.279, "share_of_its_oxygens_on_Si": 0.47, "share_of_its_oxygens_on_Hf": 0.35}}, "Si_O_Si_bridges": 41, "oxygens_on_one_Si": 14, "O_O_bonds": 0}, "structure_from_the_learned_potentials": {"cell_angstrom": [10.5, 10.5, 30.0], "elements": "Si Si O O Si O Si O Si Si O O O O O O Si O O Si O O Si O O O O O Si O O O O Si O O Si Si O O Si O Si Si O O Si Si O O O O O O Si O O O O O O O Si O O Si O Si Si O O Si O O O Hf Hf O Hf Hf O Hf Hf O O O O O O Hf O O O O O O O O O Hf Hf O O O Hf Hf O O O Hf O O O O Hf O Hf O O Hf Hf O Hf Hf Hf Hf O O O O O Hf O Hf O O O O O Hf O O O Hf Ra Th O O O Ra O O Ra Th O O O O O O Th Th O Ra", "tags": "10101111000111100010000110110000000110011110001110101001110001100001000111221222111212212211122122212112111212222121112212112121112222112121112211111111111111111111", "positions_angstrom": [[0.933, 4.508, 18.026], [3.743, 7.962, 6.229], [3.341, 2.007, 17.533], [6.683, 7.696, 8.124], [10.117, 4.88, 11.12], [1.224, 7.733, 9.619], [5.553, 8.402, 11.127], [2.72, 5.643, 9.381], [7.82, 4.75, 7.282], [2.595, 2.684, 7.559], [5.491, 1.182, 6.396], [4.588, 1.079, 13.444], [8.968, 4.287, 12.166], [6.119, 8.529, 12.628], [6.021, 9.705, 10.274], [7.615, 5.301, 8.801], [2.109, 6.927, 8.539], [10.08, 1.79, 8.395], [0.42, 1.021, 10.636], [6.416, 6.373, 9.009], [4.412, 10.348, 8.358], [3.906, 3.559, 7.878], [4.159, 0.345, 6.821], [9.077, 7.73, 13.306], [6.232, 6.98, 10.516], [9.396, 4.462, 7.119], [3.417, 3.134, 12.286], [4.304, 1.127, 10.754], [6.806, 7.455, 6.512], [1.114, 6.364, 7.407], [6.284, 1.548, 8.892], [2.072, 2.208, 8.995], [2.573, 7.153, 5.377], [4.028, 4.717, 8.999], [5.128, 5.672, 8.346], [0.144, 3.659, 10.181], [10.06, 7.682, 9.609], [6.64, 1.864, 7.326], [7.368, 5.939, 6.257], [4.629, 5.55, 12.723], [9.31, 3.254, 13.44], [10.459, 2.242, 12.884], [10.043, 8.651, 12.394], [9.496, 8.738, 6.584], [3.752, 9.564, 5.929], [1.523, 3.654, 6.885], [3.653, 1.515, 12.196], [0.553, 2.22, 9.572], [2.18, 0.811, 12.513], [0.493, 5.216, 5.189], [0.474, 2.951, 18.049], [6.892, 3.44, 7.049], [5.95, 0.886, 15.958], [9.544, 8.254, 8.146], [1.056, 6.641, 5.815], [9.731, 6.148, 10.132], [9.59, 8.647, 10.818], [10.185, 10.226, 12.858], [3.296, 7.754, 7.794], [2.926, 1.389, 6.668], [8.011, 1.134, 6.929], [1.063, 8.156, 12.632], [4.745, 4.087, 12.02], [10.473, 7.84, 5.632], [5.292, 7.533, 5.897], [9.605, 1.288, 6.901], [10.063, 10.273, 6.519], [5.264, 0.462, 9.599], [0.107, 3.94, 6.181], [7.954, 8.522, 6.042], [10.096, 2.412, 5.793], [0.559, 0.935, 12.224], [0.778, 0.39, 18.85], [5.824, 9.456, 21.105], [2.032, 4.102, 22.994], [8.752, 0.601, 24.376], [6.081, 2.232, 14.342], [4.75, 7.607, 22.8], [3.505, 0.603, 24.385], [6.166, 2.353, 23.275], [1.066, 9.39, 16.732], [1.996, 7.522, 20.693], [5.283, 2.317, 17.391], [10.002, 4.105, 22.79], [6.062, 2.397, 21.135], [10.001, 0.604, 22.793], [4.801, 2.357, 24.752], [3.929, 9.242, 17.091], [4.751, 0.607, 22.798], [0.918, 5.853, 23.275], [0.755, 5.386, 12.159], [9.655, 7.114, 16.461], [5.407, 3.898, 18.824], [10.0, 7.604, 22.79], [2.031, 7.605, 22.995], [7.506, 2.703, 17.646], [10.049, 2.356, 24.75], [7.609, 9.354, 24.799], [7.608, 5.849, 24.804], [4.812, 0.757, 20.662], [6.166, 9.353, 23.277], [0.892, 2.153, 20.995], [10.274, 5.38, 18.717], [2.358, 2.354, 24.811], [10.015, 8.4, 17.815], [10.394, 0.524, 20.674], [8.662, 1.109, 20.01], [2.359, 9.354, 24.81], [1.218, 5.162, 16.567], [3.503, 7.604, 24.387], [7.28, 0.603, 22.984], [4.751, 4.111, 22.8], [2.031, 0.604, 22.997], [3.594, 6.133, 20.591], [0.918, 2.353, 23.279], [8.258, 4.336, 20.049], [4.576, 4.359, 20.646], [2.402, 6.7, 14.38], [10.05, 9.35, 24.75], [8.754, 7.6, 24.376], [7.46, 2.583, 19.634], [7.607, 2.351, 24.798], [2.422, 9.566, 18.355], [5.242, 7.58, 20.512], [0.917, 9.353, 23.278], [9.448, 5.873, 20.441], [7.281, 4.103, 22.985], [0.822, 5.951, 21.15], [8.081, 2.382, 14.056], [3.582, 2.628, 20.644], [7.277, 7.601, 22.992], [3.503, 4.103, 24.386], [10.05, 5.851, 24.747], [8.754, 4.101, 24.374], [5.943, 7.554, 18.648], [3.129, 0.448, 19.672], [4.8, 5.854, 24.762], [0.932, 9.261, 21.174], [2.358, 5.854, 24.806], [2.134, 2.247, 19.223], [9.015, 7.5, 19.437], [6.084, 5.809, 21.128], [4.802, 9.356, 24.756], [6.164, 5.851, 23.283], [2.873, 9.606, 14.728], [6.26, 9.306, 17.245], [10.114, 3.919, 14.664], [3.95, 8.208, 11.222], [4.664, 4.245, 10.399], [7.665, 5.45, 17.449], [3.551, 8.524, 19.863], [2.351, 4.361, 18.846], [9.661, 1.418, 16.479], [2.638, 6.64, 12.14], [6.178, 7.682, 15.613], [6.016, 3.364, 12.637], [5.396, 3.516, 15.671], [8.165, 5.604, 14.812], [1.322, 7.864, 18.828], [8.483, 9.624, 17.397], [6.869, 6.76, 13.687], [0.043, 6.099, 14.705], [5.834, 0.917, 18.874], [3.686, 5.844, 16.74]]}, "structure_after_r2SCAN": {"cell_angstrom": [10.5, 10.5, 30.0], "elements": "Si Si O O Si O Si O Si Si O O O O O O Si O O Si O O Si O O O O O Si O O O O Si O O Si Si O O Si O Si Si O O Si Si O O O O O O Si O O O O O O O Si O O Si O Si Si O O Si O O O Hf Hf O Hf Hf O Hf Hf O O O O O O Hf O O O O O O O O O Hf Hf O O O Hf Hf O O O Hf O O O O Hf O Hf O O Hf Hf O Hf Hf Hf Hf O O O O O Hf O Hf O O O O O Hf O O O Hf Ra Th O O O Ra O O Ra Th O O O O O O Th Th O Ra", "tags": "10101111000111100010000110110000000110011110001110101001110001100001000111221222111212212211122122212112111212222121112212112121112222112121112211111111111111111111", "positions_angstrom": [[1.302, 4.435, 17.794], [3.743, 7.962, 6.229], [3.674, 1.87, 17.366], [6.683, 7.696, 8.124], [10.213, 4.886, 11.087], [1.245, 7.767, 9.588], [5.636, 8.42, 11.111], [2.712, 5.631, 9.346], [7.82, 4.75, 7.282], [2.595, 2.684, 7.559], [5.491, 1.182, 6.396], [4.702, 0.992, 13.368], [9.082, 4.332, 12.158], [6.179, 8.523, 12.611], [6.1, 9.721, 10.244], [7.615, 5.301, 8.801], [2.109, 6.927, 8.539], [10.08, 1.79, 8.395], [0.484, 0.953, 10.586], [6.416, 6.373, 9.009], [4.412, 10.348, 8.358], [3.906, 3.559, 7.878], [4.159, 0.345, 6.821], [9.254, 7.724, 13.276], [6.307, 6.981, 10.511], [9.396, 4.462, 7.119], [3.516, 3.113, 12.32], [4.317, 1.125, 10.714], [6.806, 7.455, 6.512], [1.114, 6.364, 7.407], [6.284, 1.548, 8.892], [2.072, 2.208, 8.995], [2.573, 7.153, 5.377], [4.028, 4.717, 8.999], [5.128, 5.672, 8.346], [0.155, 3.652, 10.123], [10.085, 7.701, 9.611], [6.64, 1.864, 7.326], [7.368, 5.939, 6.257], [4.812, 5.494, 12.704], [9.46, 3.244, 13.392], [10.604, 2.293, 12.725], [10.184, 8.664, 12.36], [9.496, 8.738, 6.584], [3.752, 9.564, 5.929], [1.523, 3.654, 6.885], [3.73, 1.495, 12.188], [0.562, 2.194, 9.574], [2.266, 0.787, 12.481], [0.493, 5.216, 5.189], [0.892, 2.873, 17.734], [6.892, 3.44, 7.049], [6.232, 0.802, 15.788], [9.544, 8.254, 8.146], [1.056, 6.641, 5.815], [9.776, 6.159, 10.119], [9.625, 8.677, 10.806], [10.294, 10.232, 12.858], [3.296, 7.754, 7.794], [2.926, 1.389, 6.668], [8.011, 1.134, 6.929], [1.211, 8.179, 12.471], [4.856, 4.033, 12.005], [10.473, 7.84, 5.632], [5.292, 7.533, 5.897], [9.605, 1.288, 6.901], [10.063, 10.273, 6.519], [5.283, 0.451, 9.595], [0.107, 3.94, 6.181], [7.954, 8.522, 6.042], [10.096, 2.412, 5.793], [0.658, 0.922, 12.178], [1.118, 0.406, 18.672], [6.132, 9.405, 20.909], [2.362, 4.068, 22.795], [9.082, 0.566, 24.177], [6.272, 2.112, 14.19], [5.08, 7.572, 22.602], [3.835, 0.569, 24.186], [6.496, 2.318, 23.076], [1.232, 9.31, 16.623], [2.301, 7.454, 20.521], [5.583, 2.289, 17.215], [10.333, 4.071, 22.591], [6.383, 2.345, 20.939], [10.332, 0.57, 22.595], [5.131, 2.322, 24.553], [4.133, 9.109, 16.915], [5.081, 0.572, 22.599], [1.249, 5.819, 23.077], [0.916, 5.362, 12.053], [9.852, 6.994, 16.375], [5.678, 3.87, 18.605], [10.33, 7.57, 22.592], [2.361, 7.571, 22.796], [7.77, 2.629, 17.463], [10.379, 2.321, 24.551], [7.939, 9.32, 24.6], [7.939, 5.814, 24.606], [5.112, 0.714, 20.474], [6.496, 9.319, 23.079], [1.211, 2.13, 20.807], [10.608, 5.224, 18.527], [2.688, 2.319, 24.612], [10.226, 8.278, 17.715], [10.737, 0.491, 20.485], [9.004, 0.986, 19.767], [2.69, 9.319, 24.611], [1.568, 5.17, 16.373], [3.834, 7.569, 24.188], [7.611, 0.568, 22.785], [5.081, 4.076, 22.601], [2.361, 0.569, 22.798], [3.905, 6.081, 20.439], [1.248, 2.318, 23.08], [8.571, 4.168, 19.872], [4.88, 4.309, 20.442], [2.597, 6.726, 14.232], [10.38, 9.315, 24.551], [9.085, 7.565, 24.178], [7.777, 2.438, 19.432], [7.938, 2.316, 24.6], [2.66, 9.494, 18.202], [5.537, 7.528, 20.335], [1.247, 9.318, 23.08], [9.793, 5.676, 20.244], [7.611, 4.069, 22.786], [1.153, 5.876, 20.969], [8.259, 2.309, 13.929], [3.913, 2.566, 20.451], [7.608, 7.567, 22.793], [3.834, 4.068, 24.187], [10.38, 5.816, 24.548], [9.084, 4.066, 24.176], [6.177, 7.472, 18.456], [3.443, 0.371, 19.499], [5.131, 5.82, 24.563], [1.265, 9.236, 20.979], [2.688, 5.819, 24.607], [2.463, 2.183, 19.007], [9.274, 7.314, 19.313], [6.394, 5.758, 20.936], [5.133, 9.321, 24.557], [6.494, 5.816, 23.084], [3.019, 9.49, 14.576], [6.455, 9.259, 17.079], [10.312, 3.826, 14.622], [4.037, 8.222, 11.095], [4.65, 4.254, 10.392], [7.824, 5.406, 17.34], [3.835, 8.461, 19.691], [2.708, 4.316, 18.634], [9.873, 1.291, 16.37], [2.802, 6.63, 12.074], [6.343, 7.542, 15.48], [6.143, 3.228, 12.453], [5.633, 3.434, 15.476], [8.373, 5.52, 14.667], [1.571, 7.799, 18.69], [8.686, 9.476, 17.277], [7.084, 6.708, 13.574], [0.254, 6.004, 14.662], [6.135, 0.854, 18.686], [4.071, 5.921, 16.605]]}, "run_times": ["melt and quench of 2 cells with the learned potential PET-MAD, 64 runs (164 atoms): 2,146 to 8,077 s each on 4 vCPUs (AMD EPYC, Intel Xeon).", "r²SCAN relaxation, 128 runs (164 atoms): 296 to 2,464 s each on 16 vCPUs (AMD EPYC, Intel Xeon).", "HSE06 single point, 4 runs (164 atoms): 992 to 1,272 s each on 16 vCPUs (Intel Xeon)."]}